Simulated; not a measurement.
{"material": "amorphous Si₃₇Hf₃₆Zr₂₇ oxide", "family": "amorphous high-κ oxides", "design": {"base": "Hf", "second": "Zr", "second_percent": 27, "third": "Si", "third_percent": 37, "fourth": null, "fourth_percent": 0, "nitrogen": 0}, "nominal_atomic_percent": {"Hf": 12.0, "O": 66.67, "Si": 12.33, "Zr": 9.0}, "method": "One cell of this glass, which learned potentials quenched from the melt and DFT then relaxed. One cell's values scatter about the glass's. Springs kept the hot anions from pairing. So fast a quench leaves more disorder than a real glass has, and the composition may really crystallise or unmix. VASP then calculated the cells in r²SCAN+rVV10 at one k-point, without spin. A cell counts as relaxed if no force is over 0.15 eV/Å. A learned potential proposes how the ions follow a strain or a field, and directions in which it slides are pinned. That can leave one cell's modulus a fifth too high. The moduli are Voigt's averages, an upper bound. Neighbours are counted within 1.32 times the cation's usual distance to its three nearest anions, and their means are over the cations. The mean bond length averages each kind of bond's median. The formation energy is from the elements' crystals and molecules, whose runs had their own cutoff and k-meshes, with no correction. The electrons' responses are plain r²SCAN's. The spectrum is of independent electrons on a finer mesh, with the empty bands raised by HSE06's shift. Tauc's line is fitted where α is 30,000 to 200,000 per cm, and no gap is given where it ends well below the cells' lowest transitions. The index is at 633 nm, from ε∞ in a finite field, with that spectrum's dispersion.", "check_against_measurements": {"summary": "Against measurements on dense films and bulk glasses of oxides and oxynitrides, this method's mean error, and its root-mean-square error in a change, were: density 1% low and 5% (45 cases); Young's modulus 18% low and 21% (29 cases); index 1% high and 3% (34 cases); dielectric constant κ 3% low and 37% (76 cases); Tauc gap 13% low and 23% (31 cases, and 1 with no value). Over amorphous materials of all sorts, they were 1% high and 2% for 50 bond lengths, and 1% high and 13% for 53 coordination numbers. No formation energy or thermal conductivity was compared.", "properties": {"density": {"bar": "met", "least_change_taken_as_resolved": "12%"}, "Young's modulus": {"bar": "missed, with an error in a change of 21% (23% among films), against a bar of 11% and 64% for predicting no change", "least_change_taken_as_resolved": "26%"}, "refractive index": {"bar": "missed, with an error in a change of 4.1% among films, against a bar of 3.5% and 19% for predicting no change", "least_change_taken_as_resolved": "7%"}, "dielectric constant κ": {"bar": "missed, with an error in a change of 37% (45% among films), against a bar of 15% and 90% for predicting no change", "least_change_taken_as_resolved": "57%"}, "Tauc gap": {"bar": "missed, with an error in a change of 23%, against a bar of 9% and 39% for predicting no change", "least_change_taken_as_resolved": "26%"}, "mean bond length": {"bar": "missed, with an error in a change of 2.7% among films, against a bar of 2% and 22% for predicting no change", "least_change_taken_as_resolved": "4%"}, "mean coordination number": {"bar": "missed, with an error in a change of 13% (15% among films), against a bar of 10% and 69% for predicting no change", "least_change_taken_as_resolved": "17%"}}}, "atoms_in_the_cell": {"Hf": 12, "O": 66, "Si": 12, "Zr": 9}, "density_g_per_cm3": 5.712, "youngs_modulus_gpa": 109.168, "mean_coordination": 5.455, "mean_bond_length_angstrom": 1.988, "formation_energy_ev_per_atom": -3.375, "static_dielectric_constant": 13.758, "refractive_index": 1.9, "tauc_gap_ev": 5.518, "bulk_modulus_gpa": 84.944, "shear_modulus_gpa": 42.451, "electronic_dielectric_constant": 3.52, "hse06_gap_between_levels_at_gamma_ev": 5.176, "failures": [], "structure_from_the_learned_potential": {"cubic_cell_side_angstrom": 10.874, "positions_angstrom": {"Hf": [[4.968, 2.138, 7.257], [7.273, 2.408, 4.059], [0.833, 5.152, 4.191], [8.918, 1.681, 7.385], [3.538, 6.528, 6.388], [7.777, 10.039, 1.379], [5.394, 8.548, 4.124], [5.185, 7.795, 0.962], [9.919, 7.632, 10.326], [8.713, 10.417, 4.698], [1.694, 3.389, 6.691], [10.775, 8.07, 2.846]], "O": [[5.02, 5.036, 5.934], [8.722, 1.556, 5.177], [3.255, 0.152, 1.2], [6.623, 8.507, 8.287], [8.975, 8.466, 5.521], [0.489, 9.105, 10.321], [5.543, 10.026, 0.89], [10.347, 7.078, 1.263], [0.662, 9.824, 7.647], [3.53, 2.541, 10.684], [7.351, 0.636, 0.049], [0.173, 4.723, 6.229], [0.705, 4.228, 8.742], [5.488, 2.794, 3.141], [8.432, 8.75, 0.037], [3.201, 1.814, 3.502], [4.105, 6.531, 4.194], [9.388, 1.44, 9.249], [6.868, 1.295, 7.783], [0.28, 1.585, 6.905], [2.71, 5.015, 7.658], [1.001, 9.527, 2.225], [7.764, 4.377, 4.101], [6.28, 2.863, 5.756], [8.73, 5.978, 6.132], [8.694, 10.564, 6.951], [4.863, 0.139, 6.692], [0.262, 7.138, 4.731], [5.66, 4.161, 0.172], [1.639, 0.694, 10.039], [10.143, 4.649, 3.035], [6.638, 7.047, 5.182], [2.373, 4.087, 2.965], [3.205, 4.925, 10.135], [6.833, 9.767, 5.25], [6.54, 8.351, 2.399], [1.85, 7.548, 7.023], [8.464, 3.021, 0.198], [9.141, 5.697, 9.801], [3.284, 9.596, 8.054], [4.283, 0.398, 9.653], [3.876, 8.422, 2.621], [9.66, 0.518, 0.851], [8.505, 3.723, 7.428], [6.867, 5.771, 8.141], [4.847, 10.475, 3.864], [9.179, 9.49, 2.938], [2.516, 5.0, 5.322], [2.343, 10.865, 5.929], [10.114, 7.332, 8.07], [3.575, 2.781, 5.877], [4.522, 6.949, 8.085], [1.015, 2.916, 4.633], [4.167, 6.212, 1.598], [0.959, 1.772, 2.109], [4.053, 8.641, 5.765], [7.346, 0.631, 3.043], [1.409, 6.652, 9.574], [1.72, 6.674, 2.864], [5.073, 3.472, 8.683], [10.781, 10.233, 5.297], [7.845, 5.356, 1.654], [8.759, 6.789, 3.588], [6.141, 6.865, 10.321], [2.909, 2.037, 8.106], [3.671, 8.764, 10.583]], "Si": [[4.397, 3.821, 10.145], [8.238, 7.126, 5.094], [8.669, 5.254, 3.014], [0.803, 0.099, 6.472], [2.978, 1.441, 9.614], [6.011, 7.055, 8.692], [1.997, 5.219, 9.114], [8.722, 1.456, 10.715], [3.577, 10.008, 6.551], [1.777, 2.545, 3.228], [3.306, 6.893, 2.796], [4.159, 10.287, 0.059]], "Zr": [[6.764, 10.171, 7.245], [4.695, 0.887, 2.543], [9.869, 5.236, 7.873], [0.821, 0.124, 0.947], [6.952, 4.867, 6.34], [1.94, 8.565, 9.035], [7.545, 4.726, 10.733], [4.092, 3.922, 4.336], [10.873, 8.234, 6.448]]}}, "structure_relaxed_by_dft": {"cubic_cell_side_angstrom": 10.818, "positions_angstrom": {"Hf": [[4.971, 2.14, 7.22], [7.27, 2.422, 4.01], [0.805, 5.118, 4.178], [8.891, 1.686, 7.344], [3.509, 6.484, 6.362], [7.75, 9.99, 1.375], [5.369, 8.507, 4.121], [5.179, 7.748, 0.972], [9.858, 7.568, 10.279], [8.673, 10.384, 4.66], [1.709, 3.349, 6.644], [10.719, 8.023, 2.854]], "O": [[4.979, 4.998, 5.921], [8.699, 1.571, 5.149], [3.238, 0.153, 1.19], [6.607, 8.442, 8.261], [8.934, 8.443, 5.488], [0.455, 9.059, 10.296], [5.526, 9.98, 0.92], [10.299, 7.027, 1.274], [0.66, 9.796, 7.614], [3.41, 2.531, 10.614], [7.301, 0.638, 0.034], [0.177, 4.679, 6.21], [0.684, 4.19, 8.737], [5.48, 2.773, 3.117], [8.355, 8.678, 0.035], [3.194, 1.838, 3.44], [4.082, 6.515, 4.184], [9.37, 1.449, 9.212], [6.859, 1.303, 7.742], [0.288, 1.589, 6.866], [2.682, 4.986, 7.63], [1.019, 9.47, 2.23], [7.707, 4.4, 4.046], [6.284, 2.849, 5.711], [8.705, 5.953, 6.101], [8.677, 10.509, 6.911], [4.864, 0.156, 6.646], [0.245, 7.084, 4.727], [5.596, 4.068, 0.257], [1.678, 0.542, 9.923], [10.075, 4.627, 2.984], [6.603, 6.995, 5.164], [2.323, 4.082, 2.922], [3.189, 4.934, 10.112], [6.801, 9.712, 5.22], [6.523, 8.304, 2.409], [1.835, 7.524, 7.014], [8.412, 3.019, 0.226], [9.088, 5.653, 9.765], [3.279, 9.592, 8.026], [4.331, 0.43, 9.612], [3.859, 8.397, 2.597], [9.595, 0.497, 0.863], [8.456, 3.707, 7.397], [6.832, 5.718, 8.102], [4.792, 10.431, 3.889], [9.139, 9.449, 2.916], [2.496, 4.968, 5.284], [2.346, 0.004, 5.873], [10.038, 7.313, 8.05], [3.583, 2.768, 5.826], [4.477, 6.919, 8.065], [1.009, 2.879, 4.598], [4.156, 6.169, 1.603], [0.929, 1.756, 2.053], [4.046, 8.59, 5.76], [7.296, 0.626, 3.025], [1.371, 6.633, 9.538], [1.698, 6.651, 2.865], [5.039, 3.454, 8.678], [10.738, 10.188, 5.244], [7.767, 5.399, 1.603], [8.719, 6.786, 3.554], [6.102, 6.772, 10.277], [2.9, 2.002, 8.029], [3.681, 8.718, 10.519]], "Si": [[4.342, 3.79, 10.133], [8.205, 7.099, 5.071], [8.613, 5.265, 2.947], [0.81, 0.108, 6.421], [2.964, 1.399, 9.533], [5.972, 6.999, 8.652], [1.967, 5.194, 9.093], [8.678, 1.458, 10.669], [3.576, 9.973, 6.516], [1.749, 2.524, 3.171], [3.28, 6.87, 2.783], [4.16, 10.243, 0.056]], "Zr": [[6.751, 10.112, 7.221], [4.711, 0.862, 2.529], [9.82, 5.197, 7.848], [0.825, 0.076, 0.919], [6.915, 4.845, 6.277], [1.932, 8.561, 9.006], [7.453, 4.702, 10.645], [4.056, 3.899, 4.262], [10.807, 8.201, 6.435]]}}, "run_times": ["melt and quench on the learned potential PET-MAD-S 1.6 (with VASP's single points, to correct its pressure), 6 runs (99 to 102 atoms): 6,014 to 6,868 s each on 4 vCPUs (AMD EPYC).", "r²SCAN+rVV10 relaxation in VASP, 6 runs (99 to 102 atoms): 205 to 363 s each on 16 vCPUs (AMD EPYC, Intel Xeon).", "r²SCAN response to a field in VASP, 4 runs (99 to 102 atoms): 713 to 1,386 s each on 16 vCPUs (AMD EPYC, Intel Xeon).", "r²SCAN+rVV10 force constants in VASP, 4 runs (99 to 102 atoms): 366 to 1,478 s each on 16 vCPUs (AMD EPYC).", "r²SCAN+rVV10 elastic constants in VASP, 6 runs (99 to 102 atoms): 659 to 1,169 s each on 16 vCPUs (AMD EPYC, Intel Xeon).", "HSE06 levels in VASP, 4 runs (99 to 102 atoms): 84 to 389 s each on 16 vCPUs (AMD EPYC).", "r²SCAN optical spectrum in VASP, 4 runs (99 to 102 atoms): 334 to 782 s each on 16 vCPUs (Intel Xeon)."]}